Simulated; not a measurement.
{"material": "amorphous SiO₂/largely crystalline HfO₂ with an oxide layer of 75% Zr and 25% Y", "family": "dipole layers between amorphous silica and largely crystalline hafnia", "design": {"dopant": "Y", "codopant": "Zr", "share": 75}, "added_cations_1e14_per_cm2": {"Y": 1.81, "Zr": 5.44}, "method": "Learned potentials made this structure. NEP89 quenched the two films, and PET-MAD relaxed them, and then, with every mass set to 25 u, melted the middle of the stack at 5000 K, held it at 3200 K for 4.5 ps, cooled it to 1400 K in 9 ps and then to 100 K, and relaxed it. r²SCAN at 500 eV (PAW, Γ point, dipole correction) then relaxed it for up to 12 steps, towards 0.12 eV/Å. Atoms tagged 0 stayed where the potentials put them, and those tagged 2 moved as one body. The undoped stacks' and crystalline oxides' values were calculated beforehand in the DFT code, with the same PAW files. A threshold shift is the vacuum step of a blank, which is the same stack with a layer of HfO₂, less this stack's.", "check_against_measurements": "This method missed its check: for six elements, differences between mean shifts were 0.32 V off, where 0.25 was allowed and predicting no change gives 0.44. That supports a large change's direction, and not its size. The other quantities are unchecked. Measured with Y alone, in other stacks: −0.14 V for 0.1 nm of its oxide, and −0.22 V for 0.7 nm (Zheng et al., IEEE Transactions on Electron Devices, 2022). No measured shift was compared for Zr.", "limits": "There is no silicon channel, gate metal or fixed charge, and the layer was put at the interface by hand. The potentials have no explicit long-range electrostatics. PET-MAD's energies favour large dipoles more than r²SCAN's do, so it probably exaggerates differences between layers. The slab's free faces can set its gap. The melt's height is fixed by an assumed volume for each oxide, which the added thickness mostly repeats.", "note": "This is one small glass. Its step scatters from glass to glass by 0.6 to 1.2 V, depending on the layer, so only the mean of many is a prediction. A state's shares are as the DFT code divides it among the atoms, and another division would give other shares.", "zero_of_the_shifts": "The blank only adds HfO₂ to HfO₂, which should shift nothing, yet its vacuum step lies 0.26 ± 0.05 V from that of the stack with no layer, for an unknown cause. So the zero of these shifts is unsure by about that much, and those from the blank were mostly more negative than the measured ones. This layer's mean shift is negative from the blank and positive from the stack with no layer, so the calculation doesn't show which way it moves a threshold.", "threshold_shift_of_all_cells_V": {"mean": -0.12, "standard_error": 0.061, "cells": 127, "mean_from_the_stack_with_no_layer": 0.141}, "r2SCAN": {"vacuum_step_hafnia_less_silica_eV": -1.475, "slab_gap_eV": 4.408, "highest_filled_state_shares": {"O": 0.95, "Si": 0.0, "Hf": 0.05, "Zr": 0.0, "Y": 0.0}, "lowest_empty_state_shares": {"O": 0.36, "Si": 0.01, "Hf": 0.07, "Zr": 0.55, "Y": 0.01}, "threshold_shift_V": -0.227, "largest_force_left_eV_per_angstrom": 0.093, "dopants": {"Y": {"effective_coordination_number": 4.71, "oxygen_bond_angstrom": 2.256, "share_of_its_oxygens_on_Si": 0.45, "share_of_its_oxygens_on_Hf": 0.36}, "Zr": {"effective_coordination_number": 4.98, "oxygen_bond_angstrom": 2.06, "share_of_its_oxygens_on_Si": 0.23, "share_of_its_oxygens_on_Hf": 0.69}}, "Si_O_Si_bridges": 42, "oxygens_on_one_Si": 12, "O_O_bonds": 0}, "structure_from_the_learned_potentials": {"cell_angstrom": [10.5, 10.5, 29.0], "elements": "O O O O O Si Si Si Si O Si Si O O O O O O O O Si Si O O Si Si O O O O Si O O Si Si O O Si O O Si Si Si Si O Si O O O O O O Si Si O O O Si O O O O O Si O O O O O Si O O Hf O Hf Hf Hf Hf O O O O O O O O O O O Hf O O O O O O O O O O O O O O Hf Hf Hf O O O O O Hf Hf Hf O O O O O Hf Hf Hf Hf Hf Hf O Hf O Hf Hf O O O O O Hf Hf O O Hf O O O O O Zr Zr O O O Zr O O O Zr Zr Y Zr O O Y O O O O O", "tags": "01101001111001001110010101100011110000111111101110000111000000000011100122111121112121122122212112121221121221212121121212212222112211112122211211111111111111111111111", "positions_angstrom": [[1.5, 6.109, 8.563], [0.271, 10.183, 11.672], [5.205, 7.656, 11.68], [9.453, 1.032, 5.236], [9.583, 7.856, 13.72], [4.208, 8.184, 6.241], [9.647, 2.476, 6.031], [8.222, 8.097, 12.841], [3.637, 7.831, 11.136], [3.694, 9.371, 10.53], [7.25, 4.469, 9.537], [3.072, 6.487, 8.43], [7.533, 4.379, 7.932], [10.398, 5.182, 12.089], [8.498, 3.562, 5.617], [2.8, 2.696, 7.555], [2.228, 1.635, 9.824], [0.695, 3.747, 10.066], [7.461, 6.69, 12.484], [9.347, 2.106, 7.594], [7.524, 4.675, 6.346], [9.976, 4.688, 10.644], [7.769, 8.031, 7.675], [5.377, 5.109, 12.11], [6.704, 9.218, 7.704], [0.162, 6.981, 8.902], [8.527, 3.933, 10.409], [3.265, 4.152, 5.471], [8.193, 6.123, 5.961], [9.105, 8.671, 5.435], [2.033, 3.044, 10.634], [4.868, 2.638, 12.322], [9.236, 0.24, 9.704], [5.46, 1.159, 12.613], [9.963, 10.041, 5.747], [0.976, 9.902, 5.228], [5.645, 8.907, 6.52], [2.952, 1.328, 8.42], [5.727, 0.513, 11.119], [1.838, 2.615, 12.166], [6.224, 6.418, 11.485], [4.89, 3.791, 11.201], [9.826, 9.486, 10.591], [10.142, 3.143, 15.107], [0.187, 8.378, 9.742], [2.338, 2.895, 5.998], [6.623, 1.306, 13.767], [3.402, 3.938, 10.567], [6.768, 5.972, 10.026], [3.351, 7.867, 7.594], [0.69, 3.065, 5.866], [9.98, 10.101, 7.369], [4.397, 5.188, 6.109], [4.947, 10.229, 9.901], [5.937, 9.195, 9.143], [8.841, 2.774, 16.061], [5.934, 4.643, 5.906], [2.359, 10.478, 5.843], [3.961, 5.355, 7.677], [3.424, 9.337, 5.421], [2.252, 0.192, 7.475], [2.692, 1.472, 5.248], [4.458, 0.77, 8.683], [8.807, 7.499, 6.568], [10.143, 7.243, 7.431], [4.354, 6.725, 5.494], [3.63, 6.755, 9.91], [9.706, 5.963, 9.671], [5.966, 3.557, 10.01], [9.003, 0.622, 8.151], [7.481, 0.161, 7.721], [1.611, 0.351, 14.273], [3.972, 4.972, 23.343], [5.122, 3.221, 23.768], [8.266, 8.513, 19.66], [8.107, 1.466, 19.617], [0.057, 6.576, 18.361], [0.721, 1.173, 12.828], [10.372, 3.23, 23.772], [6.942, 8.436, 18.077], [1.451, 6.71, 20.081], [7.199, 3.245, 20.112], [2.68, 3.228, 23.719], [3.53, 9.615, 15.929], [5.442, 4.972, 21.954], [9.783, 1.781, 18.679], [1.585, 5.23, 17.858], [5.441, 8.474, 21.952], [10.368, 10.229, 23.767], [2.724, 1.646, 19.468], [7.927, 10.228, 23.718], [7.969, 8.478, 21.76], [5.443, 1.475, 21.949], [9.845, 8.556, 18.244], [2.677, 10.225, 23.715], [1.266, 7.836, 15.178], [6.851, 5.297, 17.967], [2.721, 1.48, 21.76], [7.108, 6.308, 15.392], [2.719, 8.479, 21.755], [1.592, 3.246, 20.195], [5.119, 10.224, 23.765], [5.117, 6.722, 23.767], [6.721, 6.735, 20.126], [7.975, 5.07, 19.63], [1.307, 10.23, 22.242], [5.783, 10.242, 18.189], [7.97, 4.976, 21.762], [10.368, 6.726, 23.768], [4.289, 6.056, 16.873], [7.925, 6.731, 23.718], [9.253, 6.722, 19.914], [6.561, 3.224, 22.242], [0.113, 0.026, 18.366], [1.311, 3.231, 22.244], [4.384, 8.651, 18.36], [3.733, 2.541, 15.772], [7.972, 1.48, 21.761], [1.718, 10.172, 19.918], [7.929, 3.228, 23.719], [2.623, 4.912, 19.596], [3.97, 8.473, 23.34], [9.22, 8.477, 23.346], [2.646, 4.109, 16.467], [6.557, 6.724, 22.243], [9.223, 4.976, 23.346], [2.676, 6.729, 23.711], [3.975, 1.474, 23.343], [1.856, 7.936, 17.822], [3.04, 7.626, 16.094], [6.558, 10.225, 22.242], [0.192, 8.479, 21.956], [6.782, 10.223, 20.025], [2.688, 5.5, 14.989], [6.444, 3.744, 15.629], [9.378, 4.827, 18.223], [9.224, 1.479, 23.347], [2.79, 8.282, 19.565], [0.193, 1.483, 21.956], [2.721, 4.974, 21.758], [1.306, 6.728, 22.239], [4.595, 7.622, 14.708], [4.416, 0.843, 19.066], [0.191, 4.978, 21.954], [7.232, 8.985, 13.76], [6.009, 0.01, 16.124], [7.021, 1.906, 15.738], [5.419, 9.431, 14.536], [9.534, 6.747, 16.572], [8.605, 8.769, 11.403], [9.942, 4.736, 14.938], [2.601, 0.916, 15.834], [1.867, 1.038, 17.742], [7.078, 1.372, 17.856], [2.511, 7.436, 12.2], [5.566, 6.832, 18.357], [8.263, 5.039, 16.301], [5.305, 5.508, 14.75], [9.964, 8.467, 15.683], [3.412, 3.472, 18.427], [4.402, 0.154, 13.344], [1.036, 6.343, 13.444], [9.896, 2.224, 13.8], [3.983, 6.478, 19.644], [1.131, 2.89, 15.776], [10.2, 10.293, 16.375], [9.287, 10.228, 19.962]]}, "structure_after_r2SCAN": {"cell_angstrom": [10.5, 10.5, 29.0], "elements": "O O O O O Si Si Si Si O Si Si O O O O O O O O Si Si O O Si Si O O O O Si O O Si Si O O Si O O Si Si Si Si O Si O O O O O O Si Si O O O Si O O O O O Si O O O O O Si O O Hf O Hf Hf Hf Hf O O O O O O O O O O O Hf O O O O O O O O O O O O O O Hf Hf Hf O O O O O Hf Hf Hf O O O O O Hf Hf Hf Hf Hf Hf O Hf O Hf Hf O O O O O Hf Hf O O Hf O O O O O Zr Zr O O O Zr O O O Zr Zr Y Zr O O Y O O O O O", "tags": "01101001111001001110010101100011110000111111101110000111000000000011100122111121112121122122212112121221121221212121121212212222112211112122211211111111111111111111111", "positions_angstrom": [[1.5, 6.109, 8.563], [0.324, 10.103, 11.603], [5.268, 7.653, 11.647], [9.453, 1.032, 5.236], [9.717, 7.676, 13.651], [4.208, 8.184, 6.241], [9.647, 2.476, 6.031], [8.349, 7.969, 12.811], [3.683, 7.811, 11.126], [3.712, 9.362, 10.543], [7.262, 4.442, 9.524], [3.072, 6.487, 8.43], [7.533, 4.379, 7.932], [10.415, 5.125, 12.015], [8.498, 3.562, 5.617], [2.8, 2.696, 7.555], [2.244, 1.628, 9.84], [0.714, 3.734, 9.972], [7.499, 6.6, 12.459], [9.347, 2.106, 7.594], [7.524, 4.675, 6.346], [9.984, 4.65, 10.575], [7.769, 8.031, 7.675], [5.412, 5.075, 12.052], [6.704, 9.218, 7.704], [0.16, 6.962, 8.89], [8.534, 3.892, 10.387], [3.265, 4.152, 5.471], [8.193, 6.123, 5.961], [9.105, 8.671, 5.435], [2.046, 3.071, 10.598], [4.912, 2.597, 12.285], [9.224, 0.206, 9.699], [5.573, 1.127, 12.549], [9.963, 10.041, 5.747], [0.976, 9.902, 5.228], [5.645, 8.907, 6.52], [2.952, 1.328, 8.42], [5.785, 0.499, 11.048], [1.849, 2.708, 12.146], [6.259, 6.394, 11.447], [4.915, 3.751, 11.159], [9.836, 9.438, 10.55], [10.404, 2.875, 15.036], [0.216, 8.36, 9.699], [2.338, 2.895, 5.998], [6.809, 1.281, 13.598], [3.434, 3.934, 10.52], [6.783, 5.952, 9.985], [3.351, 7.867, 7.594], [0.69, 3.065, 5.866], [9.98, 10.101, 7.369], [4.397, 5.188, 6.109], [4.953, 10.212, 9.878], [5.927, 9.163, 9.129], [9.089, 2.597, 15.991], [5.934, 4.643, 5.906], [2.359, 10.478, 5.843], [3.961, 5.355, 7.677], [3.424, 9.337, 5.421], [2.252, 0.192, 7.475], [2.692, 1.472, 5.248], [4.458, 0.77, 8.683], [8.807, 7.499, 6.568], [10.143, 7.243, 7.431], [4.354, 6.725, 5.494], [3.667, 6.747, 9.894], [9.691, 5.935, 9.629], [5.987, 3.514, 9.972], [9.003, 0.622, 8.151], [7.481, 0.161, 7.721], [1.907, 0.156, 14.029], [4.37, 4.698, 23.155], [5.52, 2.947, 23.58], [8.612, 8.255, 19.457], [8.483, 1.188, 19.427], [0.403, 6.309, 18.177], [0.939, 1.049, 12.697], [10.77, 2.956, 23.584], [7.284, 8.185, 17.862], [1.819, 6.435, 19.904], [7.584, 2.97, 19.92], [3.078, 2.954, 23.531], [3.73, 9.329, 15.734], [5.84, 4.698, 21.766], [10.172, 1.518, 18.52], [1.918, 4.95, 17.697], [5.839, 8.2, 21.764], [10.766, 9.956, 23.579], [3.118, 1.384, 19.29], [8.325, 9.954, 23.529], [8.367, 8.204, 21.572], [5.841, 1.201, 21.761], [10.158, 8.314, 17.97], [3.075, 9.951, 23.526], [1.483, 7.616, 15.059], [7.182, 5.013, 17.814], [3.119, 1.206, 21.571], [7.388, 6.114, 15.312], [3.117, 8.205, 21.567], [1.982, 2.98, 20.016], [5.517, 9.95, 23.576], [5.515, 6.448, 23.579], [7.08, 6.494, 19.926], [8.329, 4.81, 19.45], [1.705, 9.956, 22.053], [6.127, 9.982, 18.01], [8.368, 4.702, 21.574], [10.766, 6.453, 23.58], [4.593, 5.768, 16.689], [8.323, 6.457, 23.53], [9.614, 6.484, 19.718], [6.959, 2.95, 22.054], [0.506, -0.231, 18.208], [1.709, 2.957, 22.056], [4.723, 8.396, 18.158], [4.015, 2.292, 15.576], [8.37, 1.206, 21.573], [2.093, 9.895, 19.749], [8.327, 2.954, 23.531], [2.995, 4.645, 19.41], [4.368, 8.199, 23.152], [9.618, 8.203, 23.157], [2.96, 3.857, 16.29], [6.955, 6.45, 22.055], [9.621, 4.703, 23.158], [3.074, 6.455, 23.522], [4.373, 1.2, 23.155], [2.188, 7.654, 17.674], [3.283, 7.324, 15.909], [6.956, 9.952, 22.054], [0.59, 8.205, 21.767], [7.158, 9.935, 19.844], [2.913, 5.296, 14.858], [6.714, 3.547, 15.479], [9.728, 4.56, 18.062], [9.622, 1.205, 23.158], [3.16, 8.007, 19.384], [0.591, 1.209, 21.768], [3.119, 4.7, 21.569], [1.704, 6.454, 22.051], [4.851, 7.374, 14.553], [4.818, 0.574, 18.978], [0.589, 4.704, 21.765], [7.408, 8.897, 13.738], [6.161, -0.138, 15.955], [7.264, 1.714, 15.575], [5.534, 9.24, 14.401], [9.866, 6.461, 16.407], [8.661, 8.662, 11.366], [10.254, 4.465, 14.781], [2.868, 0.675, 15.62], [2.268, 0.753, 17.585], [7.46, 1.056, 17.672], [2.597, 7.364, 12.201], [5.913, 6.571, 18.137], [8.577, 4.82, 16.154], [5.623, 5.295, 14.587], [10.21, 8.271, 15.606], [3.782, 3.21, 18.241], [4.561, 0.097, 13.31], [1.175, 6.111, 13.382], [10.079, 1.896, 13.786], [4.353, 6.214, 19.438], [1.406, 2.62, 15.662], [10.636, 10.103, 16.209], [9.664, 9.942, 19.775]]}, "run_times": ["melt and quench of 2 cells with the learned potential PET-MAD, 64 runs (167 atoms): 2,131 to 6,857 s each on 4 vCPUs (AMD EPYC, Intel Xeon).", "r²SCAN relaxation, 127 runs (167 atoms): 118 to 1,053 s each on 16 vCPUs (AMD EPYC, Intel Xeon).", "HSE06 single point, 4 runs (167 atoms): 379 to 1,100 s each on 16 vCPUs (AMD EPYC)."]}